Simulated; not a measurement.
{"material": "amorphous SiO₂/largely crystalline HfO₂ with an oxide layer of 75% Ga and 25% Nd", "family": "dipole layers between amorphous silica and largely crystalline hafnia", "design": {"dopant": "Ga", "codopant": "Nd", "share": 25}, "added_cations_1e14_per_cm2": {"Ga": 5.44, "Nd": 1.81}, "method": "Learned potentials made this structure. NEP89 quenched the two films, and PET-MAD relaxed them, and then, with every mass set to 25 u, melted the middle of the stack at 5000 K, held it at 3200 K for 4.5 ps, cooled it to 1400 K in 9 ps and then to 100 K, and relaxed it. r²SCAN in our DFT code at 500 eV (PAW, Γ point, dipole correction) then relaxed it for up to 12 steps, towards 0.12 eV/Å. Atoms tagged 0 stayed where the potentials put them, and those tagged 2 moved as one body. The undoped stacks' and crystalline oxides' values were calculated beforehand in our DFT code, with the same PAW files. A threshold shift is the vacuum step of a blank, which is the same stack with a layer of HfO₂, less this stack's. The learned potential is poor for open 4f shells, so it melted La in place of Nd, and only the DFT relaxation tells the two apart. There Nd is trivalent, with its 4f electrons held in the core, so their levels are left out of the gap.", "check_against_measurements": "This method missed its check: for six elements, differences between mean shifts were 0.32 V off, where 0.25 was allowed and predicting no change gives 0.44. That supports a large change's direction, and not its size. The other quantities are unchecked. No measured shift was compared for Ga. No measured shift was compared for Nd.", "limits": "There is no silicon channel, gate metal or fixed charge, and the layer was put at the interface by hand. The potentials have no explicit long-range electrostatics. PET-MAD's energies favour large dipoles more than r²SCAN's do, so it probably exaggerates differences between layers. The slab's free faces can set its gap. The melt's height is fixed by an assumed volume for each oxide, which the added thickness mostly repeats.", "note": "This is one small glass. Its step scatters from glass to glass by 0.6 to 1.2 V, depending on the layer, so only the mean of many is a prediction. A state's shares are as our DFT code divides it among the atoms, and another division would give other shares.", "caution": "Some of these results are doubtful; see the notes after them.", "zero_of_the_shifts": "The blank only adds HfO₂ to HfO₂, which should shift nothing, yet its vacuum step lies 0.26 ± 0.05 V from that of the stack with no layer, for an unknown cause. So the zero of these shifts is unsure by about that much, and those from the blank were mostly more negative than the measured ones. This layer's mean shift is negative from the blank and positive from the stack with no layer, so the calculation doesn't show which way it moves a threshold.", "threshold_shift_of_all_cells_V": {"mean": -0.177, "standard_error": 0.075, "cells": 128, "mean_from_the_stack_with_no_layer": 0.088}, "r2SCAN": {"vacuum_step_hafnia_less_silica_eV": -1.058, "slab_gap_eV": 3.302, "highest_filled_state_shares": {"Si": 0.0, "O": 0.93, "Hf": 0.01, "Ga": 0.02, "Nd": 0.03}, "lowest_empty_state_shares": {"Si": 0.05, "O": 0.53, "Hf": 0.31, "Ga": 0.09, "Nd": 0.02}, "threshold_shift_V": -0.315, "largest_force_left_eV_per_angstrom": 0.113, "dopants": {"Ga": {"effective_coordination_number": 4.06, "oxygen_bond_angstrom": 1.869, "share_of_its_oxygens_on_Si": 0.32, "share_of_its_oxygens_on_Hf": 0.73}, "Nd": {"effective_coordination_number": 3.72, "oxygen_bond_angstrom": 2.303, "share_of_its_oxygens_on_Si": 0.38, "share_of_its_oxygens_on_Hf": 0.62}}, "Si_O_Si_bridges": 39, "oxygens_on_one_Si": 19, "O_O_bonds": 0}, "structure_from_the_learned_potentials": {"cell_angstrom": [10.5, 10.5, 29.0], "elements": "Si Si Si O Si O Si O O O O Si Si Si Si O O Si O Si Si O O Si O Si O O Si O O Si O Si O Si Si O Si Si Si O O O O O O O O Si O O O O Si O O O O O O O O O O O O O O O O O O Hf Hf O O O O O O O O O Hf O O O O O O O O Hf O O O Hf O Hf O O Hf O Hf Hf Hf O O O Hf O O Hf Hf O O Hf O O Hf Hf O O O Hf Hf O O Hf Hf O Hf O O O O Hf Hf O O Hf O O O Ga O Ga O O O Ga O Nd O O Ga O O Nd Ga O Ga O", "tags": "10111100011101110101110110100110100001000111000001010100100100000101011121111211211122212221211122121122112222222211222211212111121121211212122111111111111111111111", "positions_angstrom": [[7.279, 8.277, 14.214], [4.583, 10.281, 6.273], [4.391, 6.235, 10.827], [0.443, 1.035, 10.729], [9.008, 8.486, 12.017], [8.246, 4.028, 10.275], [7.96, 3.932, 8.659], [3.571, 0.845, 5.515], [2.392, 4.998, 7.777], [7.943, 6.876, 14.707], [5.711, 6.551, 9.886], [7.729, 5.33, 14.308], [2.43, 1.911, 6.032], [0.561, 1.567, 18.966], [4.055, 3.877, 12.911], [2.863, 0.548, 9.872], [4.439, 0.126, 7.876], [2.558, 2.076, 14.516], [9.932, 1.533, 7.531], [8.73, 3.942, 11.816], [9.483, 0.961, 11.475], [5.551, 10.32, 11.504], [4.771, 2.489, 9.054], [1.534, 10.354, 10.464], [4.298, 4.71, 11.526], [3.667, 1.329, 8.678], [3.126, 6.373, 9.861], [2.744, 3.464, 5.604], [8.448, 7.494, 6.83], [10.152, 8.316, 13.129], [1.946, 9.651, 11.872], [3.612, 7.319, 6.56], [1.136, 2.726, 14.91], [7.721, 10.218, 6.092], [0.664, 5.128, 5.911], [2.115, 6.365, 8.609], [6.062, 6.389, 8.299], [10.356, 0.864, 13.156], [2.249, 4.91, 6.152], [8.604, 1.15, 8.385], [9.87, 1.815, 5.928], [2.921, 2.65, 12.989], [8.783, 10.038, 11.715], [9.336, 7.664, 10.681], [9.361, 3.34, 5.59], [0.924, 1.578, 5.463], [7.606, 2.42, 8.2], [9.434, 7.773, 8.108], [8.337, 8.736, 5.789], [10.332, 7.849, 9.421], [4.711, 6.505, 7.438], [5.432, 2.938, 13.177], [7.852, 10.403, 7.704], [10.283, 0.282, 18.242], [9.651, 4.77, 6.334], [9.295, 4.494, 7.906], [0.689, 6.494, 9.315], [6.132, 10.405, 5.746], [3.072, 6.178, 5.504], [7.77, 4.921, 12.701], [4.128, 8.732, 5.974], [7.008, 7.414, 7.524], [8.808, 6.131, 5.999], [6.715, 4.896, 8.288], [2.352, 7.602, 7.57], [2.458, 0.432, 14.63], [8.712, 0.802, 5.348], [0.749, 9.199, 9.572], [2.51, 1.845, 7.659], [8.609, 1.126, 9.984], [4.391, 7.34, 11.975], [10.19, 3.991, 12.468], [8.671, 1.689, 23.578], [0.64, 8.725, 18.406], [5.821, 8.695, 18.051], [8.765, 1.844, 15.588], [3.86, 4.722, 14.259], [8.641, 3.44, 21.624], [8.5, 2.258, 12.16], [6.636, 3.596, 17.137], [0.986, 8.675, 23.652], [9.274, 3.63, 18.068], [4.518, 5.138, 20.011], [6.058, 1.423, 16.002], [4.795, 5.177, 22.108], [8.674, 8.682, 23.588], [8.638, 10.429, 21.632], [8.072, 9.51, 14.879], [5.915, 3.431, 21.812], [3.425, 1.682, 23.59], [8.644, 6.94, 21.623], [7.288, 5.042, 19.632], [0.671, 6.934, 21.823], [3.018, 3.301, 19.546], [2.009, 5.071, 19.456], [7.371, 1.852, 19.39], [3.426, 8.673, 23.578], [7.385, 6.931, 23.205], [4.832, 0.051, 18.213], [10.051, 5.186, 22.11], [1.914, 7.326, 17.841], [9.842, 1.817, 20.035], [7.379, 3.435, 23.204], [3.392, 6.911, 21.63], [8.407, 6.956, 19.418], [3.083, 6.823, 19.421], [10.051, 8.68, 22.121], [3.385, 10.434, 21.634], [3.386, 3.422, 21.625], [3.424, 5.168, 23.584], [10.052, 1.683, 22.117], [0.984, 1.684, 23.647], [0.982, 5.183, 23.642], [7.382, 10.433, 23.212], [5.393, 3.196, 15.231], [7.526, 8.076, 12.553], [0.663, 3.433, 21.826], [2.136, 10.429, 23.222], [6.236, 8.678, 23.636], [0.664, 10.43, 21.838], [5.746, 1.783, 18.22], [5.724, 5.146, 18.351], [6.23, 5.182, 23.634], [4.563, 8.483, 19.723], [8.672, 5.19, 23.575], [9.963, 2.658, 14.031], [3.285, 10.258, 19.497], [9.813, 8.849, 20.021], [4.495, 1.72, 19.985], [2.134, 6.925, 23.215], [1.074, 9.623, 13.595], [2.006, 8.676, 19.922], [4.794, 1.682, 22.114], [7.387, 10.254, 17.641], [6.232, 1.688, 23.637], [7.31, 8.79, 19.663], [6.809, 6.891, 17.981], [4.802, 8.677, 22.112], [8.47, 10.434, 19.477], [5.91, 10.432, 21.828], [2.222, 10.06, 17.658], [2.135, 3.429, 23.213], [5.917, 6.927, 21.814], [1.939, 1.284, 19.815], [0.873, 5.168, 16.678], [5.412, 8.76, 12.331], [6.354, 4.926, 14.979], [7.6, 0.402, 15.902], [4.208, 6.298, 17.756], [4.566, 8.698, 16.502], [3.613, 2.482, 15.643], [0.387, 4.753, 18.357], [8.883, 4.344, 14.981], [2.55, 6.175, 15.877], [9.653, 7.412, 17.981], [1.213, 2.923, 18.338], [8.399, 3.431, 16.547], [4.421, 3.383, 18.073], [9.834, 5.262, 19.918], [6.046, 1.785, 10.878], [8.413, 3.539, 19.74], [1.938, 8.478, 15.016], [3.047, 9.579, 16.065], [5.703, 8.564, 14.126]]}, "structure_after_r2SCAN": {"cell_angstrom": [10.5, 10.5, 29.0], "elements": "Si Si Si O Si O Si O O O O Si Si Si Si O O Si O Si Si O O Si O Si O O Si O O Si O Si O Si Si O Si Si Si O O O O O O O O Si O O O O Si O O O O O O O O O O O O O O O O O O Hf Hf O O O O O O O O O Hf O O O O O O O O Hf O O O Hf O Hf O O Hf O Hf Hf Hf O O O Hf O O Hf Hf O O Hf O O Hf Hf O O O Hf Hf O O Hf Hf O Hf O O O O Hf Hf O O Hf O O O Ga O Ga O O O Ga O Nd O O Ga O O Nd Ga O Ga O", "tags": "10111100011101110101110110100110100001000111000001010100100100000101011121111211211122212221211122121122112222222211222211212111121121211212122111111111111111111111", "positions_angstrom": [[7.305, 8.344, 14.134], [4.583, 10.281, 6.273], [4.405, 6.315, 10.807], [0.446, 1.053, 10.671], [9.04, 8.53, 11.994], [8.22, 4.023, 10.263], [7.96, 3.932, 8.659], [3.571, 0.845, 5.515], [2.392, 4.998, 7.777], [8.025, 6.979, 14.648], [5.727, 6.603, 9.873], [7.834, 5.431, 14.234], [2.43, 1.911, 6.032], [0.813, 1.764, 18.78], [4.141, 3.969, 12.894], [2.864, 0.546, 9.856], [4.439, 0.126, 7.876], [2.66, 2.131, 14.422], [9.932, 1.533, 7.531], [8.784, 3.987, 11.771], [9.508, 1.0, 11.457], [5.591, 10.426, 11.477], [4.771, 2.489, 9.054], [1.527, 10.362, 10.419], [4.358, 4.815, 11.523], [3.667, 1.329, 8.678], [3.13, 6.393, 9.852], [2.744, 3.464, 5.604], [8.448, 7.494, 6.83], [10.18, 8.357, 13.113], [1.933, 9.644, 11.819], [3.612, 7.319, 6.56], [1.233, 2.734, 14.853], [7.721, 10.218, 6.092], [0.664, 5.128, 5.911], [2.115, 6.365, 8.609], [6.062, 6.389, 8.299], [10.418, 0.916, 13.098], [2.249, 4.91, 6.152], [8.604, 1.15, 8.385], [9.87, 1.815, 5.928], [2.99, 2.768, 12.921], [8.816, 10.081, 11.718], [9.37, 7.7, 10.669], [9.361, 3.34, 5.59], [0.924, 1.578, 5.463], [7.606, 2.42, 8.2], [9.434, 7.773, 8.108], [8.337, 8.736, 5.789], [10.348, 7.863, 9.403], [4.711, 6.505, 7.438], [5.512, 3.036, 13.138], [7.852, 10.403, 7.704], [10.523, 0.476, 18.071], [9.651, 4.77, 6.334], [9.295, 4.494, 7.906], [0.692, 6.496, 9.316], [6.132, 10.405, 5.746], [3.072, 6.178, 5.504], [7.862, 5.016, 12.633], [4.128, 8.732, 5.974], [7.008, 7.414, 7.524], [8.808, 6.131, 5.999], [6.715, 4.896, 8.288], [2.352, 7.602, 7.57], [2.573, 0.486, 14.455], [8.712, 0.802, 5.348], [0.758, 9.216, 9.51], [2.51, 1.845, 7.659], [8.594, 1.153, 9.989], [4.376, 7.46, 11.914], [10.276, 4.039, 12.334], [8.913, 1.89, 23.405], [0.876, 8.905, 18.236], [6.048, 8.884, 17.918], [8.924, 1.949, 15.472], [3.949, 4.798, 14.259], [8.883, 3.641, 21.45], [8.546, 2.315, 12.15], [6.883, 3.728, 17.043], [1.228, 8.876, 23.478], [9.546, 3.804, 17.898], [4.767, 5.316, 19.823], [6.222, 1.577, 15.878], [5.037, 5.379, 21.935], [8.916, 8.883, 23.414], [8.88, 10.63, 21.458], [8.089, 9.606, 14.749], [6.157, 3.632, 21.638], [3.667, 1.883, 23.417], [8.886, 7.141, 21.449], [7.539, 5.228, 19.455], [0.913, 7.135, 21.649], [3.262, 3.504, 19.356], [2.249, 5.263, 19.295], [7.644, 2.039, 19.255], [3.668, 8.874, 23.405], [7.627, 7.132, 23.031], [5.089, 0.232, 18.119], [10.293, 5.387, 21.936], [2.142, 7.492, 17.71], [10.111, 2.021, 19.864], [7.621, 3.636, 23.031], [3.634, 7.112, 21.457], [8.649, 7.154, 19.245], [3.327, 7.006, 19.262], [10.293, 8.882, 21.948], [3.627, 10.636, 21.46], [3.628, 3.623, 21.451], [3.666, 5.37, 23.411], [10.293, 1.884, 21.943], [1.226, 1.885, 23.473], [1.223, 5.384, 23.469], [7.624, 10.634, 23.039], [5.462, 3.329, 15.243], [7.542, 8.115, 12.482], [0.905, 3.634, 21.652], [2.378, 10.63, 23.048], [6.477, 8.88, 23.462], [0.906, 10.632, 21.665], [5.998, 1.964, 18.134], [5.982, 5.334, 18.176], [6.472, 5.383, 23.46], [4.792, 8.66, 19.572], [8.913, 5.391, 23.402], [10.091, 2.746, 13.934], [3.501, 10.434, 19.335], [10.052, 9.03, 19.844], [4.75, 1.971, 19.815], [2.376, 7.126, 23.042], [1.104, 9.663, 13.548], [2.232, 8.867, 19.763], [5.036, 1.884, 21.941], [7.609, 10.436, 17.503], [6.474, 1.889, 23.464], [7.543, 8.985, 19.516], [7.043, 7.085, 17.836], [5.044, 8.878, 21.938], [8.719, 10.621, 19.317], [6.152, 10.633, 21.654], [2.444, 10.248, 17.502], [2.377, 3.63, 23.04], [6.159, 7.128, 21.64], [2.189, 1.479, 19.643], [1.16, 5.327, 16.467], [5.44, 8.855, 12.258], [6.457, 5.037, 14.904], [7.733, 0.539, 15.755], [4.454, 6.48, 17.581], [4.734, 8.892, 16.406], [3.728, 2.455, 15.548], [0.654, 4.958, 18.143], [9.023, 4.462, 14.861], [2.849, 6.435, 15.76], [9.878, 7.604, 17.799], [1.476, 3.118, 18.16], [8.609, 3.544, 16.431], [4.642, 3.569, 17.825], [10.08, 5.452, 19.732], [6.09, 1.892, 10.869], [8.702, 3.759, 19.572], [2.073, 8.578, 14.962], [3.237, 9.765, 15.898], [5.723, 8.588, 14.051]]}, "notes_on_the_results": {"known_limit": "Where our DFT code holds a lanthanide's 4f shell in the core, it uses pslibrary's PAW files with an added f projector. That projector was set by agreement with VASP, so a repeat in VASP isn't wholly independent. "}, "run_times": ["melt and quench of 2 cells with the learned potential PET-MAD, 64 runs (164 atoms): 2,640 to 5,559 s each on 4 vCPUs (AMD EPYC, Intel Xeon).", "r²SCAN relaxation in our DFT code, 128 runs (164 atoms): 117 to 1,167 s each on 16 vCPUs (AMD EPYC, Intel Xeon).", "HSE06 single point in our DFT code, 4 runs (164 atoms): 481 to 775 s each on 16 vCPUs (AMD EPYC, Intel Xeon)."]}